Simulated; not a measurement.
{"formula": "CaS3O10", "space_group": "P2_1/c", "property": "Seebeck coefficient against doping and temperature", "of": {"carriers": "electrons"}, "method": {"name": "Boltzmann equation at a constant relaxation time, on r²SCAN's bands with spin–orbit coupling", "program": "The DFT code and BoltzTraP2 26.3.1", "known_error": "In our only tests with gaps over 1 eV in r²SCAN, on three oxides and TiCoSb, whose gaps reach 2.2 eV, it fell short of all 14 measured coefficients, typically by a third. Our checks add no k-points between the lines that a note describes, so a value can occasionally be off by several times what they show, above all where many bands cross near an edge, as in a supercell."}, "notes": ["Each mass is that of one parabolic band with as many electrons and the same conductivity or Seebeck coefficient.", "The values without an axis are for grains of all orientations side by side. In so low a symmetry the axes are the conductivity's principal ones, which are found anew at each doping and temperature.", "While one sign of carrier conducts, the coefficient depends on how the relaxation time changes with energy, and not on its length. The second set of values has scattering in proportion to the density of states, which in doped crystals missed measurements by more, nearly always falling short, and sometimes had the wrong sign.", "The highest power factor is sought among the dopings of 10¹⁷ to 10²¹ per cm³ that give the coefficient the carriers' own sign, and leave the Fermi level within 0.5 eV of the gap.", "Doping only moves the Fermi level in the static crystal's bands, which is crude at 10²¹ per cm³. Phonon drag and polarons are left out, and whether the crystal can be so doped or so heated isn't calculated.", "The remaining notes are on the crystal's structure and ground state.", "The gap in r²SCAN is typically 20 to 30% too narrow, by our tests."], "structure": {"cell": {"a": 8.425, "b": 9.075, "c": 12.935, "beta": 128.83}, "sites": [["Ca", "4e", 0.2259, 0.2253, 0.0228], ["S", "4e", 0.0556, 0.0763, 0.2128], ["S", "4e", 0.2961, 0.612, 0.1388], ["S", "4e", 0.3533, 0.6645, 0.502], ["O", "4e", 0.0078, 0.5759, 0.6728], ["O", "4e", 0.0918, 0.6552, 0.0795], ["O", "4e", 0.1182, 0.1609, 0.1497], ["O", "4e", 0.1646, 0.1045, 0.3511], ["O", "4e", 0.1784, 0.6497, 0.3488], ["O", "4e", 0.3196, 0.5644, 0.5716], ["O", "4e", 0.328, 0.0423, 0.6338], ["O", "4e", 0.3299, 0.6721, 0.0273], ["O", "4e", 0.4526, 0.6863, 0.26], ["O", "4e", 0.4608, 0.1578, 0.9793]], "relaxed_in": "r²SCAN", "starting_structure": "a calculated one from the Materials Project"}, "values": {"net_doping_per_cm3": [1e+18, 1e+19, 1e+20, 1e+21], "seebeck_coefficient_microvolt_per_K": {"300 K": [-483, -288, -115, -5], "600 K": [-582, -385, -196, -44], "900 K": [-650, -452, -257, -80]}, "seebeck_coefficient_with_scattering_by_density_of_states_microvolt_per_K": {"300 K": [-429, -234, -65, 79], "600 K": [-525, -327, -137, 33], "900 K": [-595, -397, -201, -14]}, "seebeck_coefficient_by_axis_microvolt_per_K": {"best conducting": {"300 K": [-485, -290, -118, -5], "600 K": [-584, -387, -197, -38], "900 K": [-648, -450, -254, -71]}, "second": {"300 K": [-483, -288, -115, -13], "600 K": [-584, -387, -198, -51], "900 K": [-653, -455, -261, -85]}, "third": {"300 K": [-480, -285, -111, 6], "600 K": [-578, -381, -192, -44], "900 K": [-649, -451, -256, -84]}}, "conductivity_over_relaxation_time_1e18_per_ohm_m_s": {"300 K": [0.027, 0.26, 2.3, 7.4], "600 K": [0.016, 0.16, 1.4, 5.5], "900 K": [0.008, 0.08, 0.73, 3.9]}, "conductivity_over_relaxation_time_by_axis_1e18_per_ohm_m_s": {"best conducting": {"300 K": [0.03, 0.3, 2.7, 9.1], "600 K": [0.018, 0.18, 1.6, 6.5], "900 K": [0.0092, 0.091, 0.84, 4.5]}, "second": {"300 K": [0.027, 0.26, 2.3, 7.5], "600 K": [0.016, 0.16, 1.4, 5.7], "900 K": [0.0081, 0.081, 0.74, 4.1]}, "third": {"300 K": [0.024, 0.23, 2.0, 5.5], "600 K": [0.014, 0.13, 1.2, 4.4], "900 K": [0.0068, 0.067, 0.62, 3.3]}}, "fermi_level_above_the_conduction_band_bottom_eV": {"300 K": [-0.08, -0.02, 0.07, 0.21], "600 K": [-0.24, -0.12, 0.01, 0.17], "900 K": [-0.44, -0.26, -0.08, 0.12]}, "conductivity_mass_in_electron_masses": {"300 K": [1.1, 1.1, 1.2, 3.8], "600 K": [1.8, 1.8, 2.1, 5.1], "900 K": [3.5, 3.5, 3.9, 7.2]}, "seebeck_mass_in_electron_masses": {"300 K": [0.92, 0.92, 0.92, null], "600 K": [1.0, 1.0, 1.0, 0.73], "900 K": [1.1, 1.1, 1.1, 0.92]}, "highest_power_factor_over_relaxation_time_1e10_W_per_m_K2_s": {"300 K": 3.3, "600 K": 5.3, "900 K": 5.4}, "doping_at_that_power_factor_per_cm3": {"300 K": 6e+19, "600 K": 1e+20, "900 K": 2e+20}, "seebeck_coefficient_at_that_power_factor_microvolt_per_K": {"300 K": -153, "600 K": -182, "900 K": -195}, "gap_of_these_bands_eV": 5.98}, "ground_state": {"method": "r²SCAN", "program": "dft", "energy_above_hull_meV_per_atom": 0, "magnetic_order": "none"}, "notes_on_the_results": {"notes": ["The bands have a gap of 5.98 eV, against a gap of 5.98 eV without spin–orbit coupling.", "Within 0.3 eV of their bottom, the conduction bands have minima at Γ (one valley) and at the zone-boundary point k = (0.5, 0.5, 0) (one valley, 0.25 eV higher). Here k is in the reciprocal axes of the conventional cell. Valleys with a barrier of under 15 meV between them count as one. Where two bands cross, the interpolation can make the crossing look like a valley.", "The sums count the calculated bands' states within 1.2 eV of the band edges, with BoltzTraP2's limit on the Fermi function's argument (fd._FD_XMAX) set to 60. For the second set, our script finds the mean squared velocity at each energy in bins of 0.005 meV, on up to eight randomly shifted k-meshes.", "BoltzTraP2 interpolated the bands from 167 k-points that symmetry leaves distinct, and misses further points near the edges by about 2 meV. The crystal's lattice planes lie up to 10.1 Å apart, so each k-point near a band edge was put on a line of 12 across the zone, at right angles to those planes. As a check, the sums were repeated with lines of half as many, and with a Fourier series that is smoother from one line to the next, each time with other random shifts. That changes the given tables of Seebeck coefficients and conductivities by 3% or less, with a coefficient's size taken as at least 86 μV/K and at most 500. Any that it changes by over 5%, or doesn't give, is null, as is an axis's coefficient wherever its conductivity is. So is any mass or power factor that rests on one, or itself changes by over 10%, or whose best doping isn't settled. A Seebeck mass is also null where the coefficient is under 10 μV/K in size."]}, "run_times": {"this_property": ["r²SCAN+SOC single point with band energies, 2 runs (56 atoms, 12 k-points): 82 s (bands at 20 k-points) and 3.2 min (bands at 46 k-points) on 16 vCPUs (Intel Xeon).", "r²SCAN+SOC single point with band energies, 2 runs (56 atoms, 12 k-points): 3.1 min (bands at 67 k-points) and 3.1 min (bands at 68 k-points) on 16 vCPUs (Intel Xeon).", "BoltzTraP2, band interpolation and Boltzmann transport, 3 runs (56 atoms, 26 bands): from 21 s (86 irreducible k-points) to 26 s (167 irreducible k-points) on 4 vCPUs (AMD EPYC), summing to 70 s.", "BoltzTraP2, band interpolation and search for valleys (56 atoms, 26 bands, 38 irreducible k-points): 2 s on 4 vCPUs (Intel Xeon).", "Together these used 2.9 vCPU-hours."]}}